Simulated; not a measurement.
{"formula": "Rb4BeO3", "space_group": "P-1", "property": "spin–orbit splittings at the band edges", "method": {"name": "r²SCAN with spin–orbit coupling", "program": "dft", "known_error": "In our tests on 11 semiconductors with no atom heavier than tellurium, r²SCAN's split-off energies were typically 5% under the measured ones (in Carrier and Wei, arXiv:cond-mat/0403409), while its gaps are usually too narrow, and its spin splittings have had only one test against measurement (Sakano et al., arXiv:1205.3005)."}, "notes": ["The bands, and so the gap, were made self-consistent with spin–orbit coupling, with no atom moved.", "The crystal has an inversion, which with time reversal keeps every level twofold, so no band's spins are split.", "The remaining notes are on the crystal's structure and ground state.", "The gap in r²SCAN is typically 20 to 30% too narrow, by our tests."], "values": {"r²SCAN_gap_without_the_coupling_eV": 2.29, "r²SCAN_gap_with_the_coupling_eV": 2.29, "valence_top_at": "Γ", "conduction_bottom_at": "Γ", "valence_spin_splitting_meV": 0, "valence_spin_splitting_coefficient_α_eV_Å": 0, "conduction_spin_splitting_meV": 0, "conduction_spin_splitting_coefficient_α_eV_Å": 0}, "structure": {"cell": {"a": 6.551, "b": 6.576, "c": 8.703, "alpha": 71.66, "beta": 78.11, "gamma": 66.19}, "sites": [["Rb", "2i", 0.1395, 0.2931, 0.1394], ["Rb", "2i", 0.2551, 0.9679, 0.605], ["Rb", "2i", 0.2767, 0.5556, 0.4032], ["Rb", "2i", 0.3027, 0.8029, 0.0029], ["Be", "2i", 0.3095, 0.3052, 0.7669], ["O", "2i", 0.0761, 0.2756, 0.7985], ["O", "2i", 0.328, 0.5217, 0.7971], ["O", "2i", 0.4742, 0.8789, 0.2987]], "relaxed_in": "r²SCAN", "starting_structure": "a guess, made by putting other elements into another crystal's structure, and relaxing or resizing it with learned potentials"}, "ground_state": {"method": "r²SCAN", "program": "dft", "energy_above_hull_meV_per_atom": 0, "magnetic_order": "none"}, "notes_on_the_results": {"notes": ["Without the coupling, neither edge is a threefold level that lies clear of the other bands, so no split-off energy is given."]}, "run_times": {"this_property": ["r²SCAN+SOC single point with band energies (16 atoms, 32 k-points, with a search for the band edges over many further k-points): 19 s on 16 vCPUs (AMD EPYC)."]}}